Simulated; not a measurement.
{"formula": "Si2ON2", "space_group": "Cmc2_1", "property": "point defect", "of": {"defect": "Cu on Si's site"}, "method": {"name": "HSE06 supercell at one k-point, with the atoms relaxed from where r²SCAN left them after a search in PBEsol, and corrected for its size, with r²SCAN's changes of energy in a larger supercell of 160 atoms", "program": "VASP 6.6.1, with our DFT code for the band gap and the permittivities, and pydefect 0.10.1 for the correction", "known_error": "Twelve levels of V to Ni in five semiconductors, none an oxide or halide, lay 0.2 eV too near the valence band on average and up to 0.75; those tests had no larger supercell and no relaxation in the hybrid. This method failed a later check on 3d metals on a host atom's site, though it would have passed without the cases in Ge. It missed 10 of 29 measured levels, and we allowed at most a fifth. With each missed one put at a band edge, it was off by 22% of the gap on average, and a guess of mid-gap by 22%. That leaves out 16 more, which it hadn't settled or hadn't been run for. Of the 14 in hosts other than Ge it missed 1, and was off by 9%, against that guess's 22%."}, "notes": ["Charges from +1 to −3 were calculated, in a supercell of 80 atoms whose images lie 10.5 Å apart. There, at one mean-value k-point, away from Γ, VASP relaxed 35 defect structures with PBEsol, and then, with r²SCAN, the best at each charge that the defect held. A relaxation stops, often at its first step in the second functional, once it is predicted to gain under 4 meV more in the first or 8 meV in the second, and that gain is counted. One that runs out of steps may have up to 50 meV left. The size correction (after Kumagai and Oba) uses a static permittivity of 5.3 to 6.4 by axis.", "Each charge's spin was chosen at a k-point that splits degenerate levels, and in PBEsol unless another came close there, so a higher one may be the true one. Only the nearest neighbours are listed, so longer bonds may be left out.", "The remaining notes are on the crystal's structure and ground state.", "The gap in r²SCAN is typically 20 to 30% too narrow, by our tests."], "caution": "Some of these results are doubtful; see the notes after them.", "values": {"host_band_gap_eV": 6.59, "stable_charges": [1, 0, -1, -2, -3], "transition_levels": [{"charges": "+1/0", "above_valence_band_eV": 0.46, "below_conduction_band_eV": 6.12}, {"charges": "0/-1", "above_valence_band_eV": 1.15, "below_conduction_band_eV": 5.44}, {"charges": "-1/-2", "above_valence_band_eV": 2.62, "below_conduction_band_eV": 3.97}, {"charges": "-2/-3", "above_valence_band_eV": 5.62, "below_conduction_band_eV": 0.97}], "capture_of_a_carrier": {"charge_before": -1, "captures": "electron", "zero_phonon_line_eV": 3.97, "relaxation_energy_eV": 0.7, "mean_phonon_energy_meV": 109, "huang_rhys_factor": 6.4, "classical_barrier_to_nonradiative_capture_eV": 3.81, "emission_peak_if_radiative_eV": 3.27, "emission_width_at_300_K_eV": 0.66}}, "structure": {"cell": {"a": 8.885, "b": 5.501, "c": 4.856}, "sites": [["Si", "8b", 0.1768, 0.1506, 0], ["O", "4a", 0, 0.2108, 0.0513], ["N", "8b", 0.2183, 0.1241, 0.6552]], "relaxed_in": "r²SCAN", "starting_structure": "a measured one from the Crystallography Open Database"}, "ground_state": {"method": "r²SCAN", "program": "our DFT code", "energy_above_hull_meV_per_atom": 0, "magnetic_order": "none"}, "notes_on_the_results": {"notes": ["VASP then relaxed the perfect cell and five of the defect's structures in HSE06, on the same lattice. The perfect cell's atoms moved by up to 0.03 Å, which gained 0.02 eV, and the defect's structures were given the same moves beforehand. The valence-band top is the perfect cell's highest level, moved by r²SCAN's step from its k-point to the true top. The gap of 6.59 eV is HSE06's by our DFT code on r²SCAN's structure, less the 0.02 eV by which relaxing narrowed it at the cell's k-point.", "With r²SCAN, VASP also relaxed the states that are stable or nearly so in a larger supercell, of 160 atoms whose images lie 13.2 Å apart, and corrected them likewise. That changed their energies by −0.09 eV at +1, −0.04 eV at 0, −0.04 eV at −1, −0.12 eV at −2 and −0.27 eV at −3. HSE06 wasn't run in that cell, and its energies at those charges are given the same changes. A still larger cell might move a level by up to as much again, either way.", "As the Fermi level rises through the gap, the defect's charge goes from +1 to 0, then −1, then −2, then −3. (+1/0) lies 0.46 eV above the valence-band top and 6.12 eV below the conduction-band bottom. (0/−1) lies 1.15 eV above the valence-band top and 5.44 eV below the conduction-band bottom. (−1/−2) lies 2.62 eV above the valence-band top and 3.97 eV below the conduction-band bottom. (−2/−3) lies 5.62 eV above the valence-band top and 0.97 eV below the conduction-band bottom.", "Counting from the valence-band top, the study from r²SCAN's energies, in HSE06's gap of 6.61 eV on r²SCAN's structure, has (+1/0) at 0.48 eV; (0/−1) at 1.67 eV; (−1/−2) at 3.13 eV; (−2/−3) at 5.53 eV.", "At a charge of −3, it has 3 N at 1.94 to 2.00 Å and 1 O at 2.03 Å, where Si had 1 O at 1.62 Å and 3 N at 1.72 Å. At a charge of −2, with one unpaired electron and 79% of the atoms' spin on one Cu, it has 1 O at 1.85 Å and 3 N at 1.88 to 2.00 Å, where Si had 1 O at 1.62 Å and 3 N at 1.72 Å. At a charge of −1, with two unpaired electrons and 55% of the atoms' spin on one Cu, it has 1 O at 1.82 Å and 3 N at 1.87 to 1.91 Å, where Si had 1 O at 1.62 Å and 3 N at 1.72 Å. At a charge of 0, with three unpaired electrons and 54% of the atoms' spin on one Cu and one N, it has 1 O at 1.79 Å and 3 N at 1.85 to 1.89 Å, where Si had 1 O at 1.62 Å and 3 N at 1.72 Å. At a charge of +1, with two unpaired electrons and 82% of the atoms' spin on one Cu and three N, it has 1 O at 1.79 Å and 3 N at 1.87 to 1.98 Å, where Si had 1 O at 1.62 Å and 3 N at 1.72 Å.", "The defect's own relaxation in HSE06 gained 0.25 eV at +1, 0.01 eV at 0, 0.01 eV at −1, 0.01 eV at −2 and 0.02 eV at −3.", "At a charge of −1 the defect can capture an electron from the conduction-band bottom, which frees 3.97 eV. The atoms then move, by 1.2 amu^½ Å in mass-weighted distance, and give 0.70 eV to phonons, so the emission peaks at 3.27 eV. Of that relaxation, 0.29 eV is the correction for the cell's size, mostly for the ions' polarisation beyond it. The motion and its forces are only those within the cell. By the forces that set off that motion, the phonons' mean energy is 109 meV, and so the Huang–Rhys factor is 6.4. That makes the band 0.65 eV wide at half its height in the cold, and 0.66 eV at 300 K. The two states' parabolas cross 3.8 eV up, which is the classical barrier to capture without light. Any error in HSE06's gap passes into these energies. Stiff modes rule the phonons' mean energy, so the Huang–Rhys factor is a lower bound. This isn't the light of a transition within Cu's own d or f shells, which wasn't calculated. In our one test, HSE06 put the emission of C in GaN 0.6 eV too low.", "At a charge of +1 at least one starting structure didn't settle, or rearranged the whole cell, and is left out. Where Cu has a partly filled d or f shell, its levels are less sure, since its starting structures and spins come from semilocal functionals, and a hybrid too can misplace such a shell.", "HSE06 often makes so wide a gap too narrow, by a few tenths of an eV or, in the widest, by over 2 eV, so levels may lie further from one edge or both than is given, and one just inside the true gap may be missed.", "The functionals r²SCAN and HSE06 agree that this defect can turn positive (a donor level) or negative (an acceptor level), and that it is stable at a charge of +1, 0, −1, −2 and −3. A level counts here however deep it is, and needn't dope the crystal. Of the levels that can be compared, (0/−1) differs most: r²SCAN and HSE06 put it 25% and 17% of the way up their gaps, and differ by 8% of the gap. These results aren't independent: the hybrid starts from r²SCAN's structures and spins and tries no other charge, and r²SCAN takes HSE06's band edges. The defect wasn't calculated in DD-RSH-CAM.", "Across a series of dopants on Si's site in this crystal, r²SCAN, HSE06 and DD-RSH-CAM mostly agree on the trend of the levels that all three give as values. Among 9 dopants, 36 pairs of those levels have the same charges and lie at least 5% of the gap apart in some functional, and all three put 34 of these pairs in the same order. That leaves out any level that one of them doesn't settle, on which they may agree less. On whether a dopant can turn positive, negative, both or neither anywhere in the gap, they agree for 6 of the 7 whose stable charges all three give."]}, "run_times": {"this_property": ["Our DFT code, r²SCAN single point (10 atoms, 72 k-points): 4 s on 4 vCPUs (AMD EPYC).", "Our DFT code, HSE06 single point with band energies (10 atoms, 60 k-points, bands at 2 k-points): 28 s on 16 vCPUs (AMD EPYC).", "Our DFT code, r²SCAN single point with band energies (10 atoms, 180 k-points, bands at 4 k-points): 5 s on 4 vCPUs (AMD EPYC).", "Our DFT code, r²SCAN DFPT Γ-point phonons, permittivity and Born charges with their ground state (10 atoms, 72 k-points, further k-points of its own for the field's response): 14 s on 16 vCPUs (AMD EPYC).", "pydefect, finite-size charge corrections, 45 runs: 1 to 3 s each on 4 vCPUs (AMD EPYC), summing to 99 s.", "Its runs, timed or not, include those on the perfect crystal, and the semilocal search for the defect's structures."]}}